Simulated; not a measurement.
{"material": "amorphous Zr₀.₉Dy₀.₁O₁.₉₅ on GaN", "family": "amorphous insulators on GaN and silicon carbide", "design": {"channel": "GaN", "host": "Zr", "guest": "Dy", "share": 0.1, "nitrogen": 0}, "what": "band alignment of amorphous Zr₀.₉Dy₀.₁O₁.₉₅ on GaN(0001)", "method": "The line-up is the mean of 10 stacks in r²SCAN, and the insulator's edges are the median of 6 vibrating cells in dielectric-dependent PBE0. All were quenched with the learned potential PET-MAD. The channel's edges are HSE06's, with spin–orbit coupling. The code is our DFT code, but for the channel's lattice and spin–orbit shift and the permittivity, which are VASP's. The interfaces are abrupt, with no interlayer. A stack has a gap if r²SCAN gives it over 0.3 eV at its one k-point. The others are averaged in, and the barriers are unsound if they are the majority. The optical permittivity is from r²SCAN in VASP.", "check_against_measurements": {"summary": "Barriers for holes were compared with 18 photoemission values from three groups, mostly of simple oxides on GaN. A change of insulator within one group's values was 0.63 eV off, against 1.03 eV for predicting no change, but among the metal oxides alone it was hardly better than predicting no change. Barriers for electrons failed the same check (1.6 eV off, no better than no change), and oxynitrides, the interface's own dipole and the other properties are unchecked.", "properties": {"barrier for holes": {"bar": "missed, with an error in a change of 0.63 eV, where 0.5 was allowed and predicting no change gives 1.03", "least_change_taken_as_resolved": "0.65 eV"}}, "failed": {"barrier for electrons": "an error in a change of 1.63 eV, against a bar of 0.50 and 1.60 for predicting no change"}}, "known_limit": "Against 12 measured cases on GaN and SiC, ten of this method's conduction edges were within about 0.8 eV, as often high as low. MgO's was about 3 eV too low, and that of an oxide of Al and Ti 1.5 eV too high. So a change in the barrier for electrons between insulators was no better than predicting none. Where our DFT code holds a lanthanide's 4f shell in the core, it uses pslibrary's PAW files with an added f projector. That projector was set by agreement with VASP, so a repeat in VASP isn't wholly independent.", "caveats": ["The learned potential treated Dy as Y. DFT has Dy with its 4f shell in the core, so the edges leave out any 4f levels.", "By our own rule, a cell is partly crystallised if its cations' strongest Bragg peak is over half a perfect crystal's. Glassy ones have 0.15 to 0.4 of it, and some lie between.", "The hybrid's gaps of these glasses can miss those of real films by about 2 eV either way. Silica's is 9.9 eV against a measured 8.9 (Afanas'ev and Stesmans, 2000), and MgO's barriers on GaN are 2.3 eV for holes and 0.1 for electrons, against a measured 1.2 and 2.8 (Supardan and colleagues, 2019)."], "against_photoemission": "This very pair wasn't compared. In the check's ZrO₂ on GaN, the insulator's conduction edge over the channel's valence edge is 0.32 eV below one group's measured value, and the barrier for holes is 0.75 eV above one group's measured value. This design may miss by another amount.", "percent_of_stacks_with_a_gap": 100.0, "channel_gap_ev": 3.154, "values": {"electron_barrier_ev": 1.257, "hole_barrier_ev": 1.087, "insulator_gap_ev": 5.498, "density_g_cm3": 5.564, "optical_permittivity": 4.423}, "standard_errors_of_sampling": {"electron_barrier_ev": 0.115, "hole_barrier_ev": 0.079, "insulator_gap_ev": 0.116, "density_g_cm3": 0.047, "optical_permittivity": 0.042}, "partly_crystallised_but_counted_with_the_rest": {"stacks": "2 of 10", "cells_of_the_glass": "0 of 6"}, "definitions": "The barrier for holes is the channel's valence edge less the insulator's, and that for electrons is the insulator's conduction edge less the channel's. By our own rule, the glass's valence edge passes over one filled level for every 20 anions, which in oxides usually puts it 0.2 to 0.7 eV under the highest, and with nitrogen can put it further. Its conduction edge passes over up to as many empty levels that are spread over fewer than ten atoms.", "run_times": ["r²SCAN and HSE06 on the channel's crystal in our DFT code (4 atoms): 11 s on 16 vCPUs (Intel Xeon).", "melt, quench and vibrations of the glass with PET-MAD, 6 runs (103 atoms): 957 to 1,817 s each on 4 vCPUs (AMD EPYC, Intel Xeon).", "r²SCAN relaxation of the glass in our DFT code, 6 runs (103 atoms): 109 to 394 s each on 16 vCPUs (AMD EPYC, Intel Xeon).", "levels of the glass in our DFT code, once with HSE06 and twice with dielectric-dependent PBE0, 6 runs (103 atoms): 258 to 409 s each on 16 vCPUs (AMD EPYC, Intel Xeon).", "melt and quench of the insulator on the channel with PET-MAD, 10 runs (283 atoms): 874 to 2,782 s each on 16 vCPUs (AMD EPYC, Intel Xeon).", "r²SCAN relaxation of the stack in our DFT code, 10 runs (373 atoms): 318 to 993 s each on 16 vCPUs (AMD EPYC, Intel Xeon)."]}